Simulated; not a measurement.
{"formula": "Ti5NiSb3", "space_group": "P6_3/mcm", "property": "dilute substitutional solute", "of": {"solute": "Cu"}, "method": {"name": "r²SCAN supercell, relaxed in a fixed cell and corrected for its strain", "program": "dft", "known_error": "In pure non-magnetic metals, plain r²SCAN missed 22 measured heats of solution by 0.13 eV on average and up to 0.5, 32 changes of volume by 0.6 Å³ and up to 3.8, with transition metals' the worst, and 18 bindings with a vacancy by 0.07 eV and up to 0.2, and all three heats at saturation were 0.3 to 0.7 eV too high; no compound was checked; no magnet was checked in this functional."}, "notes": ["One atom of Cu took the place of one of Ni or Ti or Sb in an antiferromagnetic supercell of 72 atoms that repeats every 9.8 Å, and the atoms were relaxed in the fixed cell. Each of six unlike sites was calculated.", "An element's sites are numbered in the order in which the structure lists them.", "The values leave out spin–orbit coupling."], "caution": "The crystal's structure or ground state is in some doubt; see the notes after the results.", "structure": {"cell": {"a": 8.149, "c": 5.427}, "sites": [["Ti", "4d", "1/3", "2/3", 0], ["Ti", "6g", 0.259, 0, 0.25], ["Ni", "2b", 0, 0, 0], ["Sb", "6g", 0.6139, 0, 0.25]], "relaxed_in": "r²SCAN", "starting_structure": "a calculated one from the Materials Cloud three-dimensional crystals database, as copied in the data set Massive Atomic Diversity"}, "values": {"replaces": "Ni", "heat_of_solution_from_its_element_eV": -0.43, "chemical_potential_of_the_replaced_atom_for_that_heat_from_its_element_eV": -0.71, "heat_of_solution_at_saturation_eV": 0.01, "change_of_volume_Å3_per_solute_atom": 1.5}, "ground_state": {"method": "r²SCAN", "program": "dft", "energy_above_hull_meV_per_atom": 4, "magnetic_order": "antiferromagnetic", "kind_of_order_is_decided_in_this_method": false}, "notes_on_the_results": {"notes": ["Its heat of solution on Ni is −0.43 eV, counted from fcc Cu (space group Fm-3m), so dissolving it gives off heat. That is for the growth of the host that favours the solute most, with a chemical potential, counted from the element at 0 K, of −0.71 eV for Ni, in equilibrium with solid Ti₁₀Sb₇ (structure by analogy), solid Ti₁₀NiSb₅ (structure by analogy) and solid Ti₃Ni₄Sb₄ from OQMD. The heat would be 1.18 eV on Ti1, 1.22 eV on Sb, 1.23 eV on Sb, 1.54 eV on Ti2 and 1.55 eV on Ti2, in the growth that favours each. At saturation the heat on Ni is 0.01 eV, with chemical potentials, counted from the elements at 0 K, of −0.43 eV for Cu and −0.71 eV for Ni, in equilibrium with solid Ti₁₀Sb₇ (structure by analogy), solid Ti₁₀NiSb₅ (structure by analogy), solid Ti₃Ni₄Sb₄ from OQMD and solid Ti₅CuSb₃ from the Materials Project. That heat depends on how stable solid Ti₁₀Sb₇, solid Ti₁₀NiSb₅ and solid Ti₃Ni₄Sb₄ really are, for which only a predicted structure was used. With little or no cost even then, it may dissolve far beyond the dilute limit, or form a compound that isn't listed.", "With the Cu on Ni, relaxing moves the nearest atoms: 6 Ti by 0.05 Å outwards; 2 Ni by 0.03 Å outwards. The Cu stays on the site, and as nearest neighbours has 6 Ti at 2.56 Å and 2 Ni at 2.75 Å. By the cell's stress and the host's bulk modulus, each atom of Cu would swell the crystal by 1.5 Å³, or 8% of a mean atom's volume. The Cu itself has next to no moment. The cell has a net moment of 0.55 μB.", "On Ti1 the Cu would change the volume by −0.7 Å³, and has 2 Ti at 2.70 Å and 6 Sb at 2.87 Å. On Sb it would change the volume by −6.8 Å³, and has 9 Ti at 2.69 to 2.83 Å and 2 Sb at 3.09 Å. On Sb it would change the volume by −6.7 Å³, and has 9 Ti at 2.68 to 2.86 Å and 2 Sb at 3.09 Å. On Ti2 it would change the volume by −1.8 Å³, and has 2 Ni at 2.54 Å and 5 Sb at 2.65 to 2.83 Å.", "No site between the atoms was calculated. Each cell was relaxed again after the Cu had been pushed 0.3 Å off its place, so that no symmetry could hold it. That gained no more than 0.02 eV. A lower form may still have been missed. Zero-point motion and the entropy of vibrations are left out.", "The remaining notes are on the crystal's structure and ground state.", "The magnetic order is undecided, since the lowest states are too close to rank with confidence. DFT often gives a metal weak moments that the real one lacks, so this one's may not be real."]}, "run_times": {"this_property": ["Choice of a supercell: 3 s on 16 vCPUs (AMD EPYC).", "r²SCAN single point, 21 runs (spin-polarised): from 74 s (36 atoms, 240 k-points) to 10 min (72 atoms, 120 k-points) on 16 vCPUs (AMD EPYC), summing to 79 min.", "r²SCAN relaxation in a fixed cell, 18 runs (72 atoms, 16 k-points, spin-polarised): from 74 s (3 steps) to 5.8 min (7 steps) on 16 vCPUs, summing to 61 min.", "Together these used 37 vCPU-hours.", "Its runs, timed or not, include those on the perfect crystal, but not any shared ones behind its elements' energies and its competing phases."]}}